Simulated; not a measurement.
{"formula": "Pu4Sb2AsN2", "space_group": "C2/m", "property": "Mössbauer parameters", "of": {"nucleus": "121Sb"}, "method": {"name": "r²SCAN", "program": "dft", "known_error": "In our tests its isomer shifts missed 16 measured ones by 0.5 mm/s on average, and its quadrupole couplings missed 83 measured ones of various elements, three of them Sb's, by 10% in the median."}, "notes": ["The parameters are for atoms at rest. Velocities are for the γ ray of 37.13 keV. The coupling is eQVzz, for the ground level's tabulated quadrupole moment Q of −543 mb (Stone, IAEA, INDC(NDS)-0833, 2021).", "The hyperfine field rests on the calculated magnetic order, leaves out its orbital and dipolar parts, and isn't given as a value. At Sb in Pd₂MnSb it was 15% too large (Phys. Rev. C 13, OSTI 7362589).", "The isomer shift is against InSb, from the density at the nucleus by a straight line that is fitted to the measured shifts of 16 sites. In our tests that line put InSb itself at +0.47 mm/s, and not at zero. How well it ranks similar crystals hasn't been tested.", "Spin–orbit coupling is left out, which can move the gradients at and beside Pu and Sb. In our tests it moved some heavy elements' by next to nothing, and Bi's in Bi₂Se₃ by over half.", "The gradients are those of the magnetic state, whose order, uneven filling of the orbitals or slight distortion can give a site a gradient or an asymmetry that the structure's symmetry forbids.", "The remaining notes are on the crystal's structure and ground state.", "A partly filled 5f shell has several states in r²SCAN, and a calculation can end in one that is up to 0.1 eV per atom above the lowest, with another gap and another ranking of the magnetic orders. In our tests, r²SCAN's volumes for metals with moments on plutonium ran from 6% too small to 10% too large.", "The ground state's moments on plutonium are the spins alone, without the orbital moments that spin–orbit coupling brings. The real moments on plutonium, and their order, may be quite different, and in many such metals they vanish.", "DFT can miss strong correlation in the 5f bands of plutonium, so the real states at the Fermi level may be quite different.", "r²SCAN can give a metal moments that are too large, or that the real one lacks, and can choose the wrong order."], "caution": "The crystal's structure or ground state is in some doubt; see the notes after the results.", "values": {"sites": {"Sb": {"isomer_shift_mm_per_s": 0.46, "quadrupole_coupling_mm_per_s": 3.16, "Vzz_1e21_V_per_m2": -7.21, "asymmetry": 0.37, "Vzz_axis": "at 41° to its shortest bond (to Pu)", "contact_hyperfine_field_T": null}}}, "structure": {"cell": {"a": 15.55, "b": 3.993, "c": 7.253, "beta": 112.29}, "sites": [["Pu", "4i", 0.214, 0, 0.16], ["Pu", "4i", 0.4626, 0, 0.2463], ["Sb", "4i", 0.1323, 0, 0.5239], ["As", "2a", 0, 0, 0], ["N", "4i", 0.3213, 0, 0.0191]], "relaxed_in": "r²SCAN", "starting_structure": "a calculated one from the Alexandria database"}, "ground_state": {"method": "r²SCAN", "program": "dft", "energy_above_hull_meV_per_atom": 12, "magnetic_order": "antiferromagnetic"}, "notes_on_the_results": {"notes": ["At Sb the calculation gives a contact hyperfine field of size 10.7 T.", "By Löwdin's projections, Sb's valence shell holds 1.43 s and 3.43 p electrons, of which the p orbital along the axis of Vzz holds 1.20 electrons, and the two across it 1.11 each on average. These counts move charge from anions to cations, so they compare only between sites with like neighbours, and to about 0.03 electron. In our tests an imbalance of under 0.2 electron followed the gradient poorly. In a few test crystals an s electron was worth about −19 mm/s of shift, and a p electron +1.", "The remaining notes are on the crystal's structure and ground state.", "Spin–orbit coupling takes the ground state's density of states at the Fermi level from 0.63 to 0.82 per eV per atom. So large a change may come from a sharp peak, and is then unreliable."]}, "run_times": {"this_property": ["r²SCAN single point with electric field gradients, 2 runs (18 atoms, spin-polarised): 89 s (240 k-points) and 2.9 min (504 k-points) on 16 vCPUs (AMD EPYC).", "r²SCAN single point (18 atoms, 240 k-points, spin-polarised): 91 s on 16 vCPUs (AMD EPYC).", "Together these used 94 vCPU-minutes."]}}